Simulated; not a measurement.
{"formula": "Mg3Ga8", "space_group": "C2/m", "property": "orbital make-up of the electronic states", "method": {"name": "r²SCAN, with Löwdin's projections of the states", "program": "our DFT code", "known_error": "In our tests on 61 crystals, our DFT code and VASP agreed within 0.05 eV on a centre and 1 point on a share nine times in ten, but another choice of orbitals often changes a share by 10 to 60% of itself, and typically moves a centre by 0.1 eV, or by 0.3 for an early metal's d and 0.7 for a metal's p."}, "notes": ["Our DFT code projects the states on free atoms' orbitals, made orthogonal by Löwdin's method, and our own script averages over energy, so counts and shares are approximate.", "A shell's centre is the mean energy of the middle 80% of its filled states, over all its element's atoms, and its marks are the means around their 10% and 90% points. Its count includes its share of the bonds, so a formally empty shell has one too.", "Energies are from the Fermi level, and states are counted down to −17 eV. A shell may have gaps between its marks, so its centre is a mean and needn't be a level. Weight in a distant band can pull a mark far out, and the centre too.", "Densities of states are of both spins, and are converged to about 5%, except beside narrow peaks and in dips. Those at the Fermi level are averaged over about 0.1 eV, so beside a steep edge they take in its tail.", "The rest of the states lies in shells that aren't named, such as most elements' outer s, or in no orbital, as between the atoms. Most metals' empty p shells aren't projected on, so their neighbours' counts and shares take in part of that weight."], "caution": "The crystal's structure or ground state is in some doubt; see the notes after the results.", "values": {"filled_shells": {"Ga 4s": {"electrons_per_atom": 1.2, "centre_eV": -5.93, "lower_mark_eV": -10.0, "upper_mark_eV": -1.3}, "Ga 4p": {"electrons_per_atom": 2.3, "centre_eV": -3.79, "lower_mark_eV": -8.6, "upper_mark_eV": -0.7}}, "states_at_the_fermi_level_per_eV_per_atom": 0.33, "mean_states_per_eV_per_atom_in_ranges_from_the_fermi_level": {"−1.5 to 0 eV": 0.34, "−0.3 to 0 eV": 0.35, "0 to 0.3 eV": 0.32, "0 to 1.5 eV": 0.34}, "shares_at_the_fermi_level_percent": {"Ga 4p": 66, "Ga 4s": 23, "the rest": 11}, "states_at_the_fermi_level_per_eV_per_atom_of_its_element": {"Ga 4s": 0.11, "Ga 4p": 0.3}}, "structure": {"cell": {"a": 9.686, "b": 3.988, "c": 10.466, "beta": 94.11}, "sites": [["Mg", "2a", 0, 0, 0], ["Mg", "4i", 0.147, 0, 0.6087], ["Ga", "4i", 0.1382, 0, 0.2585], ["Ga", "4i", 0.2849, 0, 0.9099], ["Ga", "4i", 0.428, 0, 0.5945], ["Ga", "4i", 0.4122, 0, 0.1827]], "relaxed_in": "r²SCAN", "starting_structure": "a calculated one from the Alexandria database"}, "ground_state": {"method": "r²SCAN", "program": "our DFT code", "energy_above_hull_meV_per_atom": 86, "magnetic_order": "none"}, "notes_on_the_results": {"notes": ["Within 1.5 eV of the Fermi level the density of states, per eV and atom and averaged over about 0.1 eV, is highest (0.39) at the upper end of that range. Within 1.5 eV of the Fermi level it is lowest (0.32) at +0.10 eV.", "The remaining notes are on the crystal's structure and ground state.", "The crystal's relaxation moved far from the starting structure."]}, "run_times": {"this_property": ["Our DFT code, r²SCAN single point with density of states (11 atoms, 400 k-points, 2,268-point k-mesh for the density of states): 47 s on 16 vCPUs (AMD EPYC)."]}}